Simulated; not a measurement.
{"formula": "Ba2GdInSe5", "space_group": "Cmc2_1", "property": "relaxed structure and ground state", "method": {"name": "B3LYP", "program": "dft", "in_general": "The crystal is relaxed with density functional theory in a plane-wave PAW code, using B3LYP, a hybrid functional that was fitted to molecules, with a fifth of exact exchange, with spin. DFT starts from a learned potential's guess (PET-MAD or PET-OMat) where that lies near the starting structure, and from the starting structure too where the guess goes far. A few collinear magnetic orders are tried wherever a moment survives, and the relaxation keeps the starting symmetry unless such an order lowers it. All this is at 0 K, for perfectly ordered crystals, without zero-point energy, spin–orbit coupling, a Hubbard U or long-range dispersion forces. Here r²SCAN relaxes each crystal first and searches its magnetic orders. B3LYP then relaxes it again on a coarser k-mesh, and its energy is corrected to the usual mesh by the change that r²SCAN shows between the two. In HSE06, where we tested it, that leaves an error of about 2 meV per atom in an insulator, and up to 20 in a metal. Where both functionals give a crystal no moments and a gap of over 0.15 eV, and r²SCAN shows that the coarser mesh displaces its structure, that is corrected in the same way."}, "values": {"volume_Å3_per_atom": 32.47, "density_g_per_cm3": 5.35, "formation_energy_eV_per_atom": -1.894, "band_gap_eV": 2.38, "least_direct_gap_eV": 2.38, "magnetic_order": "antiferromagnetic", "net_spin_moment_μB_per_formula_unit": 0.0, "largest_atomic_spin_moment_μB": 6.99}, "structure": {"cell": {"a": 4.357, "b": 19.523, "c": 13.742}, "sites": [["Ba", "4a", 0, 0.1168, 0], ["Ba", "4a", 0, 0.1313, 0.3619], ["Gd", "4a", 0, 0.2101, 0.6563], ["In", "4a", 0, 0.4445, 0.2434], ["Se", "4a", 0, 0.0502, 0.6328], ["Se", "4a", 0, 0.2902, 0.0163], ["Se", "4a", 0, 0.3135, 0.3044], ["Se", "4a", 0, 0.3535, 0.6767], ["Se", "4a", 0, 0.4964, 0.9086]], "relaxed_in": "B3LYP", "starting_structure": "a measured one from the Crystallography Open Database", "before_relaxation": {"space_group": "Cmc2_1", "cell": {"a": 4.269, "b": 18.79, "c": 13.269}, "sites": [["Ba", "4a", 0, 0.1166, 0], ["Ba", "4a", 0, 0.1319, 0.3678], ["Gd", "4a", 0, 0.2109, 0.664], ["In", "4a", 0, 0.4485, 0.2447], ["Se", "4a", 0, 0.0491, 0.6321], ["Se", "4a", 0, 0.2909, 0.0217], ["Se", "4a", 0, 0.3138, 0.314], ["Se", "4a", 0, 0.3581, 0.6814], ["Se", "4a", 0, 0.495, 0.9157]]}}, "measured": ["Measured at 153 K: a = 4.269 Å, b = 18.790 Å and c = 13.269 Å (Yin et al., Inorganic Chemistry, 2012; COD 4329521). The relaxed volume is 9.8% larger. In the measured cell, the relaxed fractional coordinates put every atom within 0.09 Å of its measured place."], "notes_on_the_results": {"notes": ["Relaxed Ba₂GdInSe₅: space group Cmc2_1, 18 atoms in the primitive cell, 32.47 Å³ per atom, 5.35 g/cm³", "Neighbours: Ba1 and Ba2 have 8 Se at 3.31 to 4.05 Å [more Se from 4.74 Å]. Gd has 6 Se at 2.81 to 3.14 Å [GdSe₆ octahedron, uneven bonds, angles 85 to 97°]. In has 4 Se (1 at 2.55, 2 at 2.66 and 1 at 2.69 Å) [InSe₄, with angles of 99, 102, 110 and 119°]. Se1 has 2 In at 2.66 Å (110° apart), 1 Gd at 3.14 Å and 2 Ba at 3.74 and 4.05 Å. Se2 has 2 Gd at 2.91 Å (97° apart) and 3 Ba (1 at 3.39 and 2 at 3.41 Å). Se3 has 1 In at 2.69 Å, 2 Gd at 3.02 Å and 3 Ba (1 at 3.64 and 2 at 3.72 Å). Se4 has 1 Gd at 2.81 Å and 4 Ba (2 at 3.31 and 2 at 3.36 Å). Se5 has 1 In at 2.55 Å and 4 Ba (2 at 3.37 and 2 at 3.44 Å). The shortest Gd–In distance is 3.91 Å.", "Formation energy: −1.894 eV per atom, from bcc Ba (space group Im-3m), ferromagnetic hcp Gd (space group P6_3/mmc), tetragonal In (space group I4/mmm) and trigonal Se (space group P3_121).", "Magnetism: undecided, since B3LYP can't rank its best parallel and opposed orders. The results here are for the one that is antiferromagnetic, with no net moment. Spins are opposed in all of the Gd–Gd pairs at 4.36 Å. The spins form (110) layers 1.8 to 2.5 Å apart, two up and two down. The moments within atomic spheres, whose radii are about 0.4 of each atom's shortest bond and so grow with it, are Gd ±6.99 μB. r²SCAN searched the magnetic orders from seven collinear starts, and its best with opposed spins was then relaxed in B3LYP, as were parallel spins. In B3LYP it lies 0.3 meV per Gd below them, which is too little to rank them. The order that can't be ranked against this one has a net moment. In r²SCAN itself, the best order with opposed spins lies 0.9 meV per Gd below parallel spins.", "r²SCAN had relaxed the crystal to 30.62 Å³ per atom.", "Band gap (B3LYP): 2.38 eV, direct. That is in the zone of the magnetic cell, which is twice as large as the crystal's primitive cell and folds its bands. On this structure r²SCAN's gap is 1.63 eV, and direct."]}, "run_times": {"this_calculation": ["r²SCAN single point, 8 runs (spin-polarised): from 18 s (18 atoms, 10 k-points, light settings) to 50 s (18 atoms, 20 k-points) on 4 vCPUs, summing to 4.0 min.", "r²SCAN single point, 9 runs (spin-polarised): from 23 s (36 atoms, 10 k-points, light settings) to 1.9 min (36 atoms, 40 k-points) on 16 vCPUs, summing to 7.0 min.", "r²SCAN relaxation (18 atoms, 20 k-points, spin-polarised, 5 steps): 43 s on 16 vCPUs (AMD EPYC).", "B3LYP single point, 2 runs (36 atoms, spin-polarised): 39 s (4 k-points) and 2.3 min (6 k-points) on 32 vCPUs (AMD EPYC).", "B3LYP single point (18 atoms, 12 k-points, spin-polarised): 69 s on 16 vCPUs (AMD EPYC).", "PBEsol+U single point, 2 runs (spin-polarised): 18 s (18 atoms, 10 k-points) and 28 s (36 atoms, 4 k-points) on 4 vCPUs (AMD EPYC).", "B3LYP single point (36 atoms, 6 k-points, spin-polarised): 20 min on 32 vCPUs (AMD EPYC).", "B3LYP single point (18 atoms, 12 k-points, spin-polarised): 4.7 min on 16 vCPUs (AMD EPYC).", "B3LYP relaxation (36 atoms, 6 k-points, spin-polarised, 7 steps): 5.2 min on 32 vCPUs (AMD EPYC).", "B3LYP relaxation (18 atoms, 12 k-points, spin-polarised, 7 steps): 9.7 min on 16 vCPUs (Intel Xeon).", "r²SCAN single point with band energies, 2 runs (36 atoms, 40 k-points, spin-polarised): 2.2 min (bands at 34 k-points) and 2.2 min (bands at 5 k-points) on 16 vCPUs.", "Together these used 23 vCPU-hours."]}}